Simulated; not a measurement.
{"formula": "BaMg2AgZn", "space_group": "I4mm", "property": "plasma frequency and Fermi velocity", "method": {"name": "r²SCAN", "program": "The DFT code and BoltzTraP2 26.3.1", "known_error": "In our tests on 28 metals, its plasma frequencies missed the measured ones by 13% in the median and were mostly too high, most of all in the magnets Fe and FeSn, at 1.7 and 2.6 times the measured."}, "notes": ["BoltzTraP2 interpolated the bands from 338 irreducible k-points. The sums over the Fermi surface are at 300 K, without spin–orbit coupling. The plasma frequency is Drude's, unscreened. All electrons are taken to have one mean free path λ, which isn't calculated. Correlations that make electrons heavier are left out."], "structure": {"cell": {"a": 4.58, "c": 12.534}, "sites": [["Ba", "2a", 0, 0, 0], ["Mg", "4b", 0, 0.5, 0.2478], ["Ag", "2a", 0, 0, 0.3871], ["Zn", "2a", 0, 0, 0.6105]], "relaxed_in": "r²SCAN", "starting_structure": "a calculated one from the Open Quantum Materials Database"}, "values": {"plasma_frequency_eV": 5.0, "rms_fermi_velocity_1e5_m_per_s": 6.04, "resistivity_times_mean_free_path_1e-16_ohm_m2": 13.4, "lowest_plasma_frequency_eV": 4.76, "highest_plasma_frequency_eV": 5.12, "resistivity_times_mean_free_path_along_best_axis_1e-16_ohm_m2": 12.3, "resistivity_times_mean_free_path_along_worst_axis_1e-16_ohm_m2": 16.1}, "ground_state": {"method": "r²SCAN", "program": "dft", "energy_above_hull_meV_per_atom": 27, "magnetic_order": "none"}, "notes_on_the_results": {"notes": ["The plasma frequency is 5.12 eV in the ab plane and 4.76 along c, with a root mean square of 5.00. On their own k-mesh, these sums have 0.69 states per eV and atom at the Fermi level.", "The resistivity times λ is 12.3 × 10⁻¹⁶ Ω m² in the ab plane and 16.1 along c, with a harmonic mean of 13.4."]}, "run_times": {"this_property": ["r²SCAN single point with band energies, 4 runs (5 atoms, 400 k-points): from 15 s (bands at 65 k-points) to 29 s (bands at 320 k-points) on 4 vCPUs (AMD EPYC), summing to 94 s.", "r²SCAN single point with band energies (5 atoms, 400 k-points, bands at 338 k-points): 9 s on 16 vCPUs (AMD EPYC).", "BoltzTraP2, band interpolation and Boltzmann transport, 3 runs (5 atoms, 5 bands): from 9 s (65 irreducible k-points) to 14 s (338 irreducible k-points) on 4 vCPUs, summing to 35 s.", "Together these used 11 vCPU-minutes."]}}